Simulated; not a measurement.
{"formula": "NiSi", "space_group": "Pnma", "property": "the elastic constants, and the bulk, shear and Young's moduli, in a hybrid", "method": {"name": "small strains in a hybrid, starting from the crystal as relaxed in r²SCANh", "program": "dft", "run_in": "r²SCANh", "as_run": ["The DFT code strained the relaxed crystal in r²SCANh. Its stresses are corrected for a coarse k-mesh by runs of r²SCAN. r²SCAN has next to no gap there, so that correction is rough. With unscreened exchange a metal's shear constants may be further off."], "in_general": "The crystal is strained slightly along each independent direction, in the hybrid that relaxed it and its own magnetic order. Each cell's atoms are relaxed on a coarse k-mesh, and r²SCAN's change of stress on a fine one corrects for that, except in a magnetic or correlated insulator, or where a strain nearly closes r²SCAN's gap. The moduli are Hill's means at 0 K. The DFT code relaxes the crystal and each strained cell's atoms, and gives the stresses. Our own scripts combine them and fit the constants.", "caveats": ["Those differ slightly, which adds to the error of any difference between the runs, and can by itself fail a check."]}, "caution": "Some of these results are doubtful; see the notes after them.", "values": {"bulk_modulus_in_GPa": 188, "shear_modulus_in_GPa": 98, "Young's_modulus_in_GPa": 251}, "structure": {"cell": {"a": 5.082, "b": 3.347, "c": 5.524}, "sites": [["Ni", "4c", 0.0077, 0.25, 0.1883], ["Si", "4c", 0.1789, 0.25, 0.5854]], "relaxed_in": "r²SCANh", "starting_structure": "a measured one from the Crystallography Open Database"}, "notes_on_the_results": {"notes": ["The DFT code strained the relaxed crystal in r²SCANh. Its stresses are corrected for a coarse k-mesh by runs of r²SCAN. r²SCAN has next to no gap there, so that correction is rough. With unscreened exchange a metal's shear constants may be further off.", "Elastic constants in GPa (atoms relaxed under strains of about 2%, x along a and y in the plane of a and b): C₁₁ = 314, C₁₂ = 180, C₁₃ = 93.3, C₂₂ = 259, C₂₃ = 163, C₃₃ = 263, C₄₄ = 133, C₅₅ = 150, C₆₆ = 148.", "A polycrystal, by Hill's mean: bulk modulus 188 GPa, shear modulus 98.2 GPa, Young's modulus 251 GPa, Poisson's ratio 0.28. The crystal is so anisotropic that the mean is only a rough guide, since Reuss's and Voigt's bounds put the shear modulus between 83.5 and 113 GPa.", "With 250 k-points on the coarse mesh in place of 128, the bulk and shear moduli are 189 and 102 GPa, and single strains' stiffnesses move by up to 18%.", "Held at the hybrid's lattice and not its own, and with its atoms relaxed, r²SCAN gives a bulk modulus of 191 GPa and a shear modulus of 94.5 GPa."], "on_the_method": {"caveats": ["With 250 k-points on the coarse mesh in place of 128, the bulk and shear moduli are 189 and 102 GPa, and single strains' stiffnesses move by up to 18%."]}}, "run_times": {"this_calculation": ["r²SCAN relaxation in a fixed cell for the elastic constants, 7 runs (8 atoms, 3,120 k-points): from 45 s (3 steps) to 2.5 min (4 steps) on 16 vCPUs, summing to 12 min.", "r²SCANh relaxation in a fixed cell for the elastic constants, 6 runs (8 atoms, 128 k-points, 3 steps): 62 s to 2.8 min each on 16 vCPUs (AMD EPYC), summing to 9.4 min.", "r²SCAN single point for the elastic constants, 12 runs (8 atoms): from 4 s (128 k-points) to 6 s (250 k-points) on 4 vCPUs (AMD EPYC), summing to 58 s.", "r²SCAN single point for the elastic constants, 6 runs (8 atoms, 3,120 k-points): 16 to 45 s each on 16 vCPUs, summing to 2.8 min.", "r²SCANh single point for the elastic constants, 6 runs (8 atoms, 250 k-points): 48 s to 2.1 min each on 16 vCPUs, summing to 7.2 min.", "Together these used 8.3 vCPU-hours."]}}